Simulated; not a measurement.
{"formula": "Rb3NaCu2P2", "space_group": "Pm", "property": "Bader charges", "method": {"name": "r²SCAN+rVV10, with Bader's analysis of the density", "program": "our DFT code", "known_error": "In our tests on over 100 crystals, our DFT code's and VASP's mean charges of an element differed by 0.01 e in the median, and by about 0.3 e at most, in perchlorates, where our DFT code's match a calculation with all the electrons."}, "notes": ["A Bader charge is not an oxidation state: in a salt it's usually smaller, and in an alloy it also counts how the atoms share the space.", "Our own script averages the atoms' charges, and gives any maximum of the density on a bond between two like atoms of a non-metal or metalloid to those atoms.", "The remaining notes are on the crystal's structure and ground state.", "The gap in r²SCAN+rVV10 is typically 20 to 30% too narrow, by our tests."], "values": {"mean_charges_e": {"Rb": 0.71, "Na": 0.8, "Cu": -0.1, "P": -1.38}, "mean_basin_volumes_Å3": {"Rb": 27.6, "Na": 12.0, "Cu": 21.6, "P": 37.8}}, "structure": {"cell": {"a": 6.143, "b": 5.591, "c": 6.44, "beta": 105.22}, "sites": [["Rb", "1a", 0, 0, 0], ["Rb", "1a", 0.3583, 0, 0.6818], ["Rb", "1b", 0.0974, 0.5, 0.3683], ["Na", "1b", 0.7094, 0.5, 0.6546], ["Cu", "2c", 0.5647, 0.2406, 0.2073], ["P", "1a", 0.7828, 0, 0.4509], ["P", "1b", 0.3907, 0.5, 0.9592]], "relaxed_in": "r²SCAN+rVV10", "starting_structure": "a calculated one from the Open Quantum Materials Database"}, "ground_state": {"method": "r²SCAN+rVV10", "program": "our DFT code", "energy_above_hull_meV_per_atom": 33, "magnetic_order": "none"}, "run_times": {"this_property": ["Our DFT code, r²SCAN+rVV10 single point with Bader charges (8 atoms, 180 k-points): 56 s on 4 vCPUs (Intel Xeon)."]}}